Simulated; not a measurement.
{"formula": "Sn2OF2", "space_group": "P2_1/m", "property": "Bader charges", "method": {"name": "r²SCAN+rVV10, with Bader's analysis of the density", "program": "our DFT code", "known_error": "In our tests on over 100 crystals, our DFT code's and VASP's mean charges of an element differed by 0.01 e in the median, and by about 0.3 e at most, in perchlorates, where our DFT code's match a calculation with all the electrons."}, "notes": ["Sites are numbered by element in the order of the structure's list, and are given only where an element's atoms differ by 0.05 e or more.", "A Bader charge is not an oxidation state: in a salt it's usually smaller, and in an alloy it also counts how the atoms share the space.", "Our own script averages the atoms' charges, and gives any maximum of the density on a bond between two like atoms of a non-metal or metalloid to those atoms.", "The values leave out spin–orbit coupling.", "The remaining notes are on the crystal's structure and ground state.", "The gap in r²SCAN+rVV10 is typically 20 to 30% too narrow, by our tests."], "caution": "The crystal's structure or ground state is in some doubt; see the notes after the results.", "structure": {"cell": {"a": 4.896, "b": 4.091, "c": 8.774, "beta": 96.66}, "sites": [["Sn", "2e", 0.1762, 0.25, 0.1731], ["Sn", "2e", 0.2509, 0.25, 0.5917], ["O", "2e", 0.9555, 0.25, 0.3955], ["F", "2e", 0.8081, 0.25, 0.0396], ["F", "2e", 1.0003, 0.25, 0.7775]], "relaxed_in": "r²SCAN+rVV10", "starting_structure": "a calculated one from the Alexandria database"}, "values": {"mean_charges_e": {"Sn": 1.46, "O": -1.32, "F": -0.8}, "charges_of_unlike_sites_e": {"Sn1": 1.54, "Sn2": 1.37}, "mean_basin_volumes_Å3": {"Sn": 22.9, "O": 13.5, "F": 14.0}}, "ground_state": {"method": "r²SCAN+rVV10", "program": "our DFT code", "energy_above_hull_meV_per_atom": 65, "magnetic_order": "none"}, "notes_on_the_results": {"notes": ["The remaining notes are on the crystal's structure and ground state.", "Another structure of this formula, a measured one (COD 2106752) in space group C2/m, lies 50 meV per atom below the crystal."]}, "run_times": {"this_property": ["Our DFT code, r²SCAN+rVV10 single point with Bader charges (10 atoms, 252 k-points): 11 s on 16 vCPUs (Intel Xeon)."]}}